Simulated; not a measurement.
{"formula": "MnIn2F6", "space_group": "P-1", "property": "band gap and magnetic moments under pressure", "method": {"name": "r²SCAN+U (U = 1.7 eV on Mn), from cells of slightly less and more volume with the shape and atoms relaxed, at 0 K", "program": "dft", "known_error": "In our tests of r²SCAN on nine mostly stiff crystals without moments, the gap's dE/d ln V was on average 1.0 eV from the measured one and its dE/dP 7 meV per GPa, though a soft crystal's error per GPa can be many times that, and those tests say nothing of a magnet's slopes."}, "notes": ["The remaining notes are on the crystal's structure and ground state.", "In our tests on five chlorides and bromides, the gap in r²SCAN with a U was up to 1.5 eV too narrow. We have tested no fluoride, whose gap may be several eV too narrow.", "r²SCAN+U can choose the wrong magnetic order, or give one to a crystal that really has none."], "values": {"gap_slope_with_pressure_meV_per_GPa": 49.3, "gap_slope_with_log_volume_eV": -2.68, "least_direct_gap_slope_with_log_volume_eV": -2.27, "log_moment_slope_with_log_volume": 0.0, "hydrostatic_bulk_modulus_GPa": 54.5}, "structure": {"cell": {"a": 4.847, "b": 4.965, "c": 5.698, "alpha": 111.42, "beta": 101.65, "gamma": 89.95}, "sites": [["Mn", "1a", 0, 0, 0], ["In", "2i", 0.4217, 0.3777, 0.6549], ["F", "2i", 0.0629, 0.5995, 0.7636], ["F", "2i", 0.241, 0.9535, 0.3482], ["F", "2i", 0.3626, 0.24, 0.952]], "relaxed_in": "r²SCAN+U (U = 1.7 eV on Mn)", "starting_structure": "a calculated one from the Alexandria database"}, "ground_state": {"method": "r²SCAN+U", "program": "dft", "energy_above_hull_meV_per_atom": 4, "band_gap_eV": 2.73, "magnetic_order": "antiferromagnetic"}, "notes_on_the_results": {"notes": ["With 2% less and more volume (steps of 0.02 in ln V), and the shape and atoms relaxed, in the same magnetic order, the pressure changes by +1.15 and −1.03 GPa, which is a bulk modulus of 54.5 GPa. Each 1% of volume changes a by 0.77%, b by 0.10% and c by 0.13%, and the angles too.", "The r²SCAN+U gap changes by +52 meV when squeezed and by −55 meV when stretched, so dE/d ln V is −2.68 eV and dE/dP is 49.3 meV per GPa.", "The least direct gap changes by +45 meV when squeezed and by −46 meV when stretched, so its dE/d ln V is −2.27 eV and its dE/dP is 41.7 meV per GPa.", "The integral of the spin density's size, which is 0.56 μB per atom, changes by 0.00% when squeezed and by 0.00% when stretched, so d ln m/d ln V is 0.00."]}, "run_times": {"this_property": ["r²SCAN+U relaxation in a fixed cell, 11 runs (18 atoms, 168 k-points, spin-polarised): from 27 s (1 step) to 59 s (5 steps) on 16 vCPUs (AMD EPYC), summing to 8.1 min.", "r²SCAN+U single point with band energies, 3 runs (18 atoms, 168 k-points, spin-polarised): from 18 s to 25 s (both of those: bands at 95 k-points) on 16 vCPUs (AMD EPYC), summing to 66 s.", "Together these used 2.4 vCPU-hours."]}}